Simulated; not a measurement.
{"defect": "interstitial O", "place": "0.2 Å into the monolayer WSe₂ from interface 1, monolayer WSe₂ under amorphous HfO₂", "stack": "amorphous HfO₂ on monolayer WSe₂", "series": ["interstitial O in a stack of amorphous HfO₂ on monolayer WSe₂, by its depth at interface 1, monolayer WSe₂ under amorphous HfO₂"], "model": "The clean cell has 210 atoms and is 13.2 × 11.4 Å in the plane. It repeats 6 Å of monolayer WSe₂ and 14 Å of amorphous HfO₂, with no vacuum. The periodic stack alternates unstrained monolayer WSe₂ with amorphous HfO₂, whose outermost O atoms are 12 Å apart, across van der Waals gaps. Two Se atoms have weak bonds, of 3.2 and 3.3 Å, to exposed Hf. The oxide's faces have 2.7 hydroxyl groups per nm². The oxide was melted and quenched alone, between flat walls, on the learned potential NEP89, and then annealed on the learned potential PET-MAD, while a restraint kept the film from polarising along the normal. This one was chosen from 8 that r²SCAN+rVV10 relaxed, by their energies, gaps, built-in fields and odd coordinations. r²SCAN+rVV10 aged it by keeping whichever of 126 local disturbances lowered it, and relaxed its atoms and its period. It is one model of many possible local structures.", "method": "Plane-wave PAW DFT in our DFT code, with waves that fade out about a cutoff of 510 eV and end at 561, the one k-point (¼, ¼, ¼) and 0.01 eV of Gaussian smearing. The meta-GGA r²SCAN and the screened hybrid HSE06 each relaxed all the atoms, at a fixed lattice. In this stack r²SCAN has rVV10 and HSE06 has D3(BJ), and the others have no dispersion. In the model that corrects for periodic images, the sheet has its bulk crystal's permittivities over one layer's spacing, and a further 0.6 Å of vacuum, with smoothed edges, parts it from the insulator on each side. That width was fitted to the far atoms' potentials in 58 charged states of such stacks with glasses, and in five with h-BN. The learned potential PET-MAD, which knows no charge, relaxed 68 starts near this site and proposed 32 forms. Rough neutral single points, and then the relaxed states' orbitals, suggested which charges could be stable with the Fermi level between about -1.6 and 3.2 eV on HSE06's scale below. No charge past ±4 was tried, nor past ±2 in a cell that differs from the clean one only by an O atom or an added H. r²SCAN relaxed the likeliest forms, and some that were built by rule, with the charge +1, 0, −1 or −2. In each charge that it held, it also relaxed any new form among the lowest two that another learned potential found from those forms and 32 or more distortions. That search had two rounds, whose starts and forms are counted together, repeats included. The second had more and other distortions, and handed up to twice as many forms to r²SCAN. HSE06 relaxed the lowest of them and further starts, with the charge +1, 0, −1 or −2. Each charge's lowest state was then solved again, in every functional, with a free spin and a search for lower electronic states. A charge counts only if it stays at the defect. Its periodic images are removed by this study's own solution of Komsa and Pasquarello's model, with a Gaussian charge and a fitted dipole between layers of calculated permittivity, lined up at the far atoms. As a check, HSE06 relaxed each state again in a cell of twice the area, without that search. A layer's band edges are calculated apart, in the same functional on a k-mesh, and lined up by the potential at its inner atoms. They are the bulk material's, and lack a thin layer's confinement, though a monolayer's are those of the lone sheet. A crystal's have r²SCAN's shift from spin–orbit coupling, which nothing else has, and a glass's lie in the tails of its bands. No energy has vibrations or temperature.", "known_errors": "Against 10 measured levels of dangling bonds at Si and SiC under SiO₂, HSE06 was 0.58 eV off on average (28% of the gap). That failed our check, as it did no better between like cases than predicting no change. On Si its +1/0 levels were on average 0.31 eV too low (28%), and its 0/−1 levels 0.13 eV too high (12%). On SiC those of a C adatom over a second-layer C, which may not be the measured centre, were 2.01 eV too high (62%). Against 46 measured levels of main-group defects in bulk crystals, placed in the middle of such stacks' channels, HSE06 gave a value for 43, and was 0.13 eV off on average (7% of the gap). That missed our marks, but beat predicting no change between like cases. Against 24 measured levels of transition metals placed likewise, HSE06 was 0.18 eV off on average (13% of the gap). That passed our check. Against 9 measured levels in insulators, which are less surely assigned, HSE06 gave a value for 7, and was 0.54 eV off on average (8% of the insulator's calculated gap), mostly too low. That missed our marks, but beat predicting no change between like cases. Against 36 measured valence offsets at insulators, HSE06 was 0.73 eV off on average (36% of their size), mostly too low. That missed our marks, but beat predicting no change between like cases. HSE06's isotropic hyperfine couplings were a median of 22% from 9 measured ones. That missed our marks, but beat predicting no change between like cases. A 4×4 k-mesh moved r²SCAN's formation energies of seven defects by up to 0.03 eV (about 1%) in a stack on Si that is 12 Å wide, and a Si vacancy's by 0.18 eV (about 5%) in one of 11 Å. The search for forms had one round unless the method says two, and it can miss a lower one, above all in a glass. After one round, a harder search put some charge over 0.1 eV lower in r²SCAN in 18 of 70 random defects, by 0.55 eV on average (19% of those formation energies) and up to 1.3. After two, a third round did so in 8 of 50 others, by 0.47 eV on average (23% of those formation energies) and up to 1.0. A state with fewer than two unpaired electrons had our DFT code's light search for lower electronic states, and its standard one lowered none of 180 such states. In 139 defects, VASP's r²SCAN levels on the same structures differed by 0.02 eV on average (0.8% of the first layer's HSE06 gap).", "notes": ["In HSE06's charge −2 the added atom has displaced one of the stack's own, which leaves O185 as the interstitial. ", "In HSE06's charge −2 the atoms that have moved or rebonded reach nearly or right across the cell, so that form may need its own periodic images. ", "In charge −2 it lies 4.0 Å into the amorphous HfO₂ from interface 1, monolayer WSe₂ under amorphous HfO₂.", "At a level outside the gap of monolayer WSe₂, one of the two charges would in time give its carrier to those bands. It stays at the defect here, since this thin cell's gap is wider or its own atoms hold it."], "conventions": "Edges, levels and orbitals count from each functional's own valence edge of monolayer WSe₂, where that layer comes nearest to the defect. A formation energy has the Fermi level there, and exchanges atoms with O₂ molecules. Atoms keep their numbers in the clean stack. The near atoms' places count from the defect's centre, with z across the layers. Each is at its periodic image nearest that, so a bond may cross the cell's edge. An IAO charge is an atom's charge in our DFT code's intrinsic atomic orbitals. A distortion leaves out any shift of the whole sheet against the film.", "band_edges_eV": {"HSE06": {"monolayer WSe₂": {"valence": 0.0, "conduction": 1.75}, "amorphous HfO₂": {"valence": -2.36, "conduction": 3.19}}, "HISS": {"monolayer WSe₂": {"valence": 0.0, "conduction": 1.82}, "amorphous HfO₂": {"valence": -2.9, "conduction": 3.45}}, "TASK": {"monolayer WSe₂": {"valence": 0.0, "conduction": 1.49}, "amorphous HfO₂": {"valence": -1.87, "conduction": 3.45}}, "r²SCAN": {"monolayer WSe₂": {"valence": 0.0, "conduction": 1.41}, "amorphous HfO₂": {"valence": -1.81, "conduction": 2.61}}}, "lowest held charges as the Fermi level rises through the gap of monolayer WSe₂": {"HSE06": ["−2"], "HISS": ["−2"], "TASK": ["−2"], "r²SCAN": ["−2"]}, "charge_transition_levels": [{"charges": "0/−1", "eV": {"HSE06": 1.15, "HISS": 1.26, "TASK": 1.31, "r²SCAN": 0.83}, "against monolayer WSe₂": {"in the gap": ["HSE06", "HISS", "TASK", "r²SCAN"]}, "in_HSE06": {"both_charges_can_be_the_lowest": false, "note": "The two charges differ in their bonds, so the distortion and any relaxation energy include that rebonding, which may have a barrier.", "from the edges of monolayer WSe₂, eV": {"over_valence": 1.15, "under_conduction": 0.6}, "from the edges of amorphous HfO₂, eV": {"over_valence": 3.52, "under_conduction": 2.04}, "at the fixed atoms of charge −1": {"vertical_level_eV": 0.24, "relaxation_energy_eV": 0.91}, "eV in a cell of twice the area": 1.18}}, {"charges": "0/−2", "eV": {"HSE06": -0.07, "HISS": -0.03, "TASK": -0.28, "r²SCAN": -0.43}, "against monolayer WSe₂": {"under the valence edge": ["HSE06", "HISS", "TASK", "r²SCAN"]}, "in_HSE06": {"both_charges_can_be_the_lowest": true, "mass_weighted_distortion_angstrom_root_u": 25.7, "note": "The two charges differ in their bonds, so the distortion and any relaxation energy include that rebonding, which may have a barrier.", "from the edges of monolayer WSe₂, eV": {"over_valence": -0.07, "under_conduction": 1.82}, "from the edges of amorphous HfO₂, eV": {"over_valence": 2.3, "under_conduction": 3.26}}}, {"charges": "−1/−2", "eV": {"HSE06": -1.29, "HISS": -1.33, "TASK": -1.88, "r²SCAN": -1.69}, "against monolayer WSe₂": {"under the valence edge": ["HSE06", "HISS", "TASK", "r²SCAN"]}, "in_HSE06": {"both_charges_can_be_the_lowest": false, "mass_weighted_distortion_angstrom_root_u": 24.0, "note": "The two charges differ in their bonds, so the distortion and any relaxation energy include that rebonding, which may have a barrier.", "from the edges of monolayer WSe₂, eV": {"over_valence": -1.29, "under_conduction": 3.03}, "from the edges of amorphous HfO₂, eV": {"over_valence": 1.08, "under_conduction": 4.48}, "at the fixed atoms of charge −1": {"vertical_level_eV": 1.38, "relaxation_energy_eV": 2.67}}}], "U = E(q+1) + E(q−1) − 2E(q), in eV, by q": {"−1": {"HSE06": -2.44, "HISS": -2.6, "TASK": -3.2, "r²SCAN": -2.52}}, "charge_states": [{"charge": "0", "formation_energy_eV": {"HSE06": -0.86, "HISS": -0.74, "r²SCAN": -0.94}, "in_HSE06": {"net_spin_moment_mu_B": 0, "atoms": [{"atom": "O211", "bonds_angstrom": {"Se7": 1.685, "Hf94": 2.069}, "bond_angles_degrees": [146.8], "iao_charge": -0.8}], "new_bonds_angstrom": {"Se7–O211": 1.69, "Hf94–O211": 2.07}, "largest_move_of_a_host_atom_angstrom": {"within 5 Å": 0.33, "beyond": 0.15}, "included_correction_for_periodic_images_eV": -0.03, "near_atoms_angstrom": {"O211": [0.0, 0.0, 0.0], "Se7": [-0.32, 0.06, -1.65], "Hf94": [0.12, 1.05, 1.78], "O128": [-1.84, 0.35, 2.1], "O185": [0.17, -0.88, 2.79], "O150": [-0.38, 2.82, 1.01], "O132": [2.15, 0.72, 2.22], "Se18": [2.93, 0.05, -1.44], "Se39": [1.27, -2.81, -1.46], "Se21": [1.3, 2.93, -1.45], "W17": [1.36, -0.94, -3.15], "W20": [-0.39, 2.05, -3.09], "Se27": [-2.03, -2.85, -1.38], "W6": [-2.12, -0.95, -3.03], "Se10": [-2.06, 2.9, -1.39], "Hf68": [-1.78, -1.55, 3.05], "Se2": [-3.72, 0.03, -1.35]}}, "change of HSE06's formation energy in a cell of twice the area, eV": 0.0, "higher_forms_without_the_electronic_search": {"r²SCAN": [{"eV_higher": 0.85, "net_spin_moment_mu_B": 0, "new_bonds_angstrom": {"Se18–O211": 1.71, "Hf94–O211": 2.17}, "broken_bonds_angstrom": {"Hf65–O178": 2.98}}, {"eV_higher": 1.47, "net_spin_moment_mu_B": 0, "new_bonds_angstrom": {"Hf64–O194": 2.56, "Hf73–O211": 2.24, "Hf94–O211": 2.26, "O132–O211": 1.49}, "broken_bonds_angstrom": {"Hf80–O194": 3.21}}, {"eV_higher": 1.53, "net_spin_moment_mu_B": 0, "new_bonds_angstrom": {"Hf94–O211": 2.05, "O132–O211": 1.48}}, {"eV_higher": 1.57, "net_spin_moment_mu_B": 0, "new_bonds_angstrom": {"Hf68–O211": 2.22, "Hf73–O211": 2.2, "Hf94–O211": 2.36, "O185–O211": 1.51}}, {"eV_higher": 2.01, "net_spin_moment_mu_B": 0, "new_bonds_angstrom": {"Hf64–O194": 2.4, "Hf73–O211": 2.21, "Hf74–O211": 2.22, "O193–O211": 1.49}, "broken_bonds_angstrom": {"Hf80–O194": 3.19}}]}}, {"charge": "−1", "formation_energy_eV": {"HSE06": 0.29, "HISS": 0.53, "r²SCAN": -0.11}, "in_HSE06": {"net_spin_moment_mu_B": 1, "atoms": [{"atom": "O211", "bonds_angstrom": {"Se7": 1.856, "Hf94": 1.957}, "bond_angles_degrees": [135.6], "iao_charge": -0.79}, {"atom": "W6", "bonds_angstrom": {"Se28": 2.483, "Se3": 2.502, "Se2": 2.528, "Se8": 2.53, "Se27": 2.532, "Se7": 2.596}, "iao_charge": 0.28, "iao_charge_in_the_clean_stack": 0.32}, {"atom": "Hf65", "bonds_angstrom": {"O190": 1.919, "O144": 2.025, "O125": 2.075, "O187": 2.095, "O177": 2.126, "O183": 2.521}, "iao_charge": 1.54, "iao_charge_in_the_clean_stack": 1.55}, {"atom": "O178", "bonds_angstrom": {"Hf95": 2.137, "Hf62": 2.195, "Hf67": 2.196}, "bond_angles_degrees": [91.5, 99.1, 166.0], "iao_charge": -0.83, "iao_charge_in_the_clean_stack": -0.86}], "new_bonds_angstrom": {"Se7–O211": 1.86, "Hf94–O211": 1.96}, "broken_bonds_angstrom": {"Hf65–O178": 2.94}, "largest_move_of_a_host_atom_angstrom": {"within 5 Å": 0.25, "beyond": 0.22}, "hirshfeld_spins": {"W6": 0.36, "O211": 0.23, "Se7": 0.21}, "hyperfine_couplings_MHz": [{"atom": "Se7", "isotope": "Se-77", "isotropic": 1945.2, "principal_values": [1839.5, 1923.6, 2072.4]}, {"atom": "O211", "isotope": "O-17", "isotropic": -109.0, "principal_values": [-191.7, -68.4, -67.1]}, {"atom": "W6", "isotope": "W-183", "isotropic": 109.3, "principal_values": [84.7, 107.4, 135.8]}, {"atom": "Hf94", "isotope": "Hf-177", "isotropic": 17.7, "principal_values": [15.2, 15.8, 22.3]}], "localised_orbitals": [{"eV": 0.18, "spin": "up", "filling": 1.0, "share_on_the_near_atoms": 0.45, "largest_shares": {"W6": 0.23, "Se7": 0.2, "O211": 0.15}}, {"eV": 1.44, "spin": "down", "filling": 0.0, "share_on_the_near_atoms": 0.46, "largest_shares": {"W6": 0.18, "Se7": 0.16, "O211": 0.16, "W20": 0.03}}], "included_correction_for_periodic_images_eV": 0.06, "near_atoms_angstrom": {"O211": [0.52, 0.24, 0.05], "Se7": [-0.47, -0.02, -1.49], "Hf94": [0.2, 1.1, 1.79], "O128": [-1.77, 0.37, 2.04], "O185": [0.23, -0.82, 2.86], "O150": [-0.36, 2.87, 1.04], "Se18": [2.79, -0.04, -1.49], "O132": [2.23, 0.79, 2.32], "Se21": [1.16, 2.83, -1.5], "Se39": [1.12, -2.88, -1.49], "W17": [1.15, -0.97, -3.15], "W20": [-0.52, 1.88, -3.11], "Hf68": [-1.72, -1.51, 3.05], "Se10": [-2.19, 2.79, -1.43], "Se27": [-2.17, -2.9, -1.44], "W6": [-2.23, -1.01, -3.13], "Se2": [-3.83, -0.07, -1.42], "Se8": [-0.56, -0.02, -4.75], "Se28": [-2.24, -2.9, -4.74], "Se3": [-3.88, -0.05, -4.74], "O125": [3.01, -3.65, -7.71], "O187": [5.84, -1.44, -7.64], "O177": [3.76, -1.39, -9.27], "Hf65": [4.84, -3.06, -8.51], "Hf95": [-4.08, -4.04, -8.59], "O190": [5.55, -4.54, -7.52], "Hf62": [-5.42, -2.67, 8.86], "O144": [4.4, -3.71, 9.75], "O183": [6.15, -1.81, 9.87], "O178": [-5.9, -4.13, -9.71], "Hf67": [-6.59, 5.56, -8.55]}}, "change of HSE06's formation energy in a cell of twice the area, eV": 0.04, "higher_forms_without_the_electronic_search": {"r²SCAN": [{"eV_higher": 0.36, "net_spin_moment_mu_B": 1, "new_bonds_angstrom": {"Se21–O211": 1.89, "Hf94–O211": 1.97}}, {"eV_higher": 0.4, "net_spin_moment_mu_B": 1, "new_bonds_angstrom": {"Se46–O211": 2.28, "Hf74–O211": 1.97}, "broken_bonds_angstrom": {"Hf74–O109": 2.9}}]}}, {"charge": "−2", "formation_energy_eV": {"HSE06": -1.0, "HISS": -0.81, "r²SCAN": -1.8}, "in_HSE06": {"net_spin_moment_mu_B": 0, "atoms": [{"atom": "O211", "bonds_angstrom": {"Hf94": 2.024, "Hf73": 2.115, "Hf87": 2.403}, "bond_angles_degrees": [91.4, 101.1, 141.9], "iao_charge": -0.81}, {"atom": "Hf54", "bonds_angstrom": {"O114": 1.995, "O177": 2.074, "O127": 2.083, "O191": 2.091, "O164": 2.124, "O102": 2.239}, "iao_charge": 1.52, "iao_charge_in_the_clean_stack": 1.52}, {"atom": "O148", "bonds_angstrom": {"Hf75": 2.045, "Hf66": 2.079, "Hf92": 2.088}, "bond_angles_degrees": [100.7, 113.3, 146.0], "iao_charge": -0.77, "iao_charge_in_the_clean_stack": -0.78}, {"atom": "Hf58", "bonds_angstrom": {"O136": 2.008, "O145": 2.082, "O157": 2.085, "O176": 2.086, "O152": 2.131, "O151": 2.329, "O185": 2.358}, "iao_charge": 1.47, "iao_charge_in_the_clean_stack": 1.53}, {"atom": "O101", "bonds_angstrom": {"Hf64": 2.039, "Hf52": 2.124, "Hf63": 2.14}, "bond_angles_degrees": [103.1, 106.8, 111.2], "iao_charge": -0.77, "iao_charge_in_the_clean_stack": -0.81}, {"atom": "Hf64", "bonds_angstrom": {"O162": 2.038, "O101": 2.039, "O193": 2.134, "O188": 2.167, "O159": 2.215, "O141": 2.239, "O132": 2.253}, "iao_charge": 1.57, "iao_charge_in_the_clean_stack": 1.61}, {"atom": "O109", "bonds_angstrom": {"Hf96": 2.096, "Hf74": 2.155, "Hf71": 2.165}, "bond_angles_degrees": [92.9, 100.7, 159.2], "iao_charge": -0.82, "iao_charge_in_the_clean_stack": -0.83}, {"atom": "Hf65", "bonds_angstrom": {"O190": 1.912, "O144": 2.004, "O125": 2.067, "O187": 2.103, "O177": 2.166, "O183": 2.454}, "iao_charge": 1.53, "iao_charge_in_the_clean_stack": 1.55}], "new_bonds_angstrom": {"Hf58–O185": 2.36, "Hf64–O132": 2.25, "Hf68–O132": 2.16, "Hf73–O211": 2.11, "Hf82–O185": 2.25, "Hf87–O211": 2.4, "Hf94–O211": 2.02, "Hf98–O152": 2.6}, "broken_bonds_angstrom": {"Hf54–O148": 3.17, "Hf58–O101": 3.41, "Hf64–O109": 3.3, "Hf65–O178": 3.13, "Hf68–O185": 3.25, "Hf70–O145": 3.22, "Hf87–O132": 5.01, "Hf94–O132": 3.24}, "largest_move_of_a_host_atom_angstrom": {"within 5 Å": 3.13, "beyond": 0.76}, "included_correction_for_periodic_images_eV": 0.1, "near_atoms_angstrom": {"Se7": [-0.52, 0.0, -1.4], "Hf94": [0.05, 1.44, 2.24], "O128": [-1.65, 0.3, 2.08], "Se18": [2.76, 0.0, -1.4], "O211": [1.97, 0.81, 2.32], "O150": [-0.24, 2.99, 1.07], "O132": [0.32, -1.76, 2.67], "Se39": [1.11, -2.87, -1.43], "Se21": [1.15, 2.85, -1.44], "W17": [1.12, -0.95, -3.06], "W20": [-0.54, 1.9, -3.05], "Se10": [-2.2, 2.83, -1.39], "W6": [-2.2, -0.97, -3.02], "Se27": [-2.18, -2.89, -1.38], "Hf68": [-1.81, -1.64, 3.03], "Se2": [-3.84, -0.03, -1.35], "Hf73": [1.83, -0.77, 3.72], "O185": [0.18, 0.63, 4.23], "O136": [0.05, 3.0, 3.54], "Hf64": [0.78, -3.94, 3.05], "O162": [-1.23, -3.63, 3.29], "Hf63": [-0.73, 4.48, 2.32], "O159": [2.6, -4.19, 1.82], "O193": [2.44, -2.82, 3.78], "O188": [0.1, -5.15, 1.39], "Hf87": [4.14, 1.44, 3.15], "O176": [2.97, 3.13, 3.5], "Hf58": [1.5, 2.49, 4.83], "O157": [2.66, 0.78, 5.06], "Hf74": [4.17, -3.92, 3.23], "O101": [0.58, 5.55, 3.62], "O141": [0.6, -4.01, 5.28], "O152": [0.64, 1.61, 6.57], "Hf71": [2.7, -3.24, 5.91], "O145": [0.87, 4.11, 5.99], "Hf96": [4.17, 4.51, 4.54], "O151": [3.29, 3.39, 6.02], "O109": [3.31, -5.03, 4.86], "Hf52": [-0.47, 5.55, 5.47], "O114": [1.5, -0.59, -7.8], "O125": [3.0, -3.63, -7.7], "O127": [1.88, -0.68, 8.95], "Hf75": [4.85, 1.78, 7.94], "O164": [4.18, 1.05, -8.5], "O187": [5.75, -1.36, -7.6], "Hf54": [2.44, 0.2, -9.38], "O102": [0.26, 0.56, -9.72], "Hf66": [4.55, -2.1, 8.57], "O191": [2.3, 2.28, -9.43], "O148": [4.93, -0.07, 8.8], "Hf65": [4.82, -3.02, -8.49], "O177": [3.81, -1.36, -9.44], "O190": [5.63, -4.48, -7.56], "Hf92": [5.65, -0.04, -9.37], "O144": [4.47, -3.76, 9.81], "O183": [6.24, -1.9, 9.99]}}, "higher_forms_without_the_electronic_search": {"HSE06": [{"eV_higher": 0.08, "net_spin_moment_mu_B": 0, "new_bonds_angstrom": {"Hf58–O185": 2.27, "Hf68–O132": 2.12, "Hf73–O211": 2.12, "Hf82–O185": 2.19, "Hf87–O211": 2.22, "Hf94–O211": 2.06, "Hf98–O152": 2.49}, "broken_bonds_angstrom": {"Hf54–O148": 3.16, "Hf58–O101": 3.18, "Hf64–O109": 2.9, "Hf65–O178": 3.1, "Hf68–O185": 3.24, "Hf70–O145": 3.21, "Hf87–O132": 4.67}}], "r²SCAN": [{"eV_higher": 0.05, "net_spin_moment_mu_B": 0, "new_bonds_angstrom": {"Hf58–O132": 2.76, "Hf58–O185": 2.23, "Hf68–O211": 2.15, "Hf73–O211": 2.06, "Hf75–O151": 2.54, "Hf82–O185": 2.19, "Hf94–O211": 2.35, "Hf98–O152": 2.47}, "broken_bonds_angstrom": {"Hf54–O148": 3.09, "Hf58–O101": 3.22, "Hf64–O109": 3.01, "Hf65–O178": 3.06, "Hf68–O185": 3.22, "Hf70–O145": 3.43}}, {"eV_higher": 0.86, "net_spin_moment_mu_B": 0, "new_bonds_angstrom": {"Hf72–O199": 2.57, "Hf73–O211": 1.92, "Hf74–O211": 2.07, "Hf86–O188": 2.51, "Hf88–O162": 2.42, "Hf91–O163": 2.36}, "broken_bonds_angstrom": {"Hf51–O122": 3.35, "Hf62–O178": 3.0, "Hf73–O157": 3.4, "Hf73–O173": 3.1}}, {"eV_higher": 1.02, "net_spin_moment_mu_B": 0, "new_bonds_angstrom": {"Hf73–O211": 1.91, "Hf74–O211": 2.07}, "broken_bonds_angstrom": {"Hf73–O157": 3.47, "Hf73–O173": 3.19}}, {"eV_higher": 2.16, "net_spin_moment_mu_B": 0, "new_bonds_angstrom": {"Hf94–O211": 1.83}}]}}], "to_add_to_HSE06's_formation_energies_eV": {"with O from amorphous HfO₂ that is in equilibrium with the element Hf": 5.25}, "charges_tried_and_not_held": {"HSE06": {"+1": "a hole lay in the stack's own filled states, wholly or in part"}, "r²SCAN": {"+1": "a hole lay in the stack's own filled states, wholly or in part"}}, "agreement_of_the_functionals": {"formation_energies_of_one_sign": "2 of 3"}, "run_times": ["r²SCAN relaxation in our DFT code, 30 runs (210 to 211 atoms): 117 to 1,535 s each on 16 vCPUs (AMD EPYC, AMD EPYC 9755, Intel Xeon, Intel Xeon 6975P-C).", "search of the defect's forms with the learned potential PET-MAD, 2 runs (211 atoms): 267 to 422 s each on 16 vCPUs (AMD EPYC).", "r²SCAN single point with a search for lower states in our DFT code, 5 runs (210 to 211 atoms): 329 to 1,408 s each on 32 vCPUs (AMD EPYC, Intel Xeon).", "r²SCAN rough single points on the proposed forms in our DFT code, 6 runs (211 atoms): 217 to 314 s each on 16 vCPUs (AMD EPYC, Intel Xeon).", "relaxations with a learned potential, and not DFT, 6 runs (211 atoms): 10 to 20 s each on one shared H100.", "HSE06 relaxation in our DFT code, 2 runs (210 to 420 atoms): 37 to 58 s each on one H200.", "HSE06 single point with a search for lower states in our DFT code (210 atoms): 66 s on one H200.", "HSE06 relaxation in our DFT code, 6 runs (211 atoms): 415 to 1,405 s each on 32 vCPUs (AMD EPYC, Intel Xeon).", "HSE06 single point with a search for lower states in our DFT code, 5 runs (211 atoms): 67 to 78 s each on one H100.", "HISS single point with a search for lower states in our DFT code, 3 runs (211 atoms): 95 to 127 s each on one H100.", "HISS single point with a search for lower states in our DFT code (210 atoms): 122 s on one H200.", "TASK single point with a search for lower states in our DFT code, 3 runs (211 atoms): 22 to 32 s each on one H100.", "TASK single point with a search for lower states in our DFT code (210 atoms): 364 s on 32 vCPUs (AMD EPYC).", "r²SCAN relaxation in our DFT code (210 atoms): 27 s on one H100.", "HSE06 relaxation in our DFT code, 3 runs (421 atoms): 78 to 159 s each on one H100."]}